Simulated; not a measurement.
{"formula": "MoSe2", "space_group": "P6_3/mmc", "property": "point defect", "of": {"defect": "Nb on Mo's site"}, "method": {"name": "HSE06 supercell at one k-point, with the atoms relaxed from where r²SCAN+rVV10 left them after a search in PBEsol, and corrected for its size, with r²SCAN+rVV10's changes of energy in a larger supercell of 114 atoms", "program": "VASP 6.6.1, with our DFT code for the band gap and the permittivities, and pydefect 0.10.1 for the correction", "known_error": "Only two deep acceptors' levels were checked, which were 0.06 and 0.13 eV deeper than measured; those tests had no larger supercell and no relaxation in the hybrid."}, "notes": ["Charges from +1 to −1 were calculated, in a supercell of 54 atoms whose images lie 9.9 Å apart. There, at one mean-value k-point, away from Γ, VASP relaxed nine defect structures with PBEsol, and then, with r²SCAN+rVV10, the best at each charge that the defect held. A relaxation stops, often at its first step in the second functional, once it is predicted to gain under 4 meV more in the first or 8 meV in the second, and that gain is counted. One that runs out of steps may have up to 50 meV left. The size correction (after Kumagai and Oba) uses a static permittivity of 6.8 to 16.4 by axis.", "Where Nb has a partly filled d or f shell, its levels are less sure, since its starting structures and spins are r²SCAN's, and a hybrid too can misplace such a shell.", "Only the nearest neighbours are listed, so longer bonds may be left out."], "caution": "Some of these results are doubtful; see the notes after them.", "structure": {"cell": {"a": 3.305, "c": 13.092}, "sites": [["Mo", "2c", "1/3", "2/3", 0.25], ["Se", "4f", "1/3", "2/3", 0.6234]], "relaxed_in": "r²SCAN+rVV10", "starting_structure": "a calculated one from the Materials Project"}, "values": {"host_band_gap_eV": 1.41, "stable_charges": [0, -1], "transition_levels": [{"charges": "0/-1", "above_valence_band_eV": null, "below_conduction_band_eV": null}]}, "ground_state": {"method": "r²SCAN+rVV10", "program": "our DFT code", "energy_above_hull_meV_per_atom": 0, "magnetic_order": "none"}, "notes_on_the_results": {"notes": ["VASP then relaxed the perfect cell and three of the defect's structures in HSE06, on the same lattice but without dispersion forces. The perfect cell's atoms moved by up to 0.02 Å, which gained 0.18 eV, and the defect's structures were given the same moves beforehand. The valence-band top is the perfect cell's highest level, moved by r²SCAN's step from its k-point to the true top. The gap of 1.41 eV is HSE06's by our DFT code on r²SCAN's structure, plus the 0.02 eV by which relaxing widened it at the cell's k-point.", "A carrier is widely spread in the hybrid. In so small a cell its exchange with itself and the size correction then make its level too deep, so that isn't settled. In our tests such acceptors came out 0.15 to 0.35 eV deeper than measured.", "With r²SCAN+rVV10, VASP also relaxed the states that are stable or nearly so in a larger supercell, of 114 atoms whose images lie 14.4 Å apart, and corrected them likewise. That changed their energies by −0.07 eV at +1, −0.06 eV at 0 and −0.06 eV at −1. HSE06 wasn't run in that cell, and its energies at those charges are given the same changes.", "As the Fermi level rises through the gap, the defect's charge goes from 0 to −1. (0/−1) isn't settled, and came out 0.20 eV above the valence-band top and 1.21 eV below the conduction-band bottom. No positive state was found to be stable in the gap (though the crossing (+1/0) lies only 0.08 eV inside the valence band).", "Counting from the valence-band top, the study from r²SCAN+rVV10's energies, in HSE06's gap of 1.39 eV on r²SCAN's structure, has (0/−1) shallow, about 0.083 eV from the valence-band top by a hydrogen-like model.", "At a charge of 0, with one unpaired electron and 75% of the atoms' spin on seven Mo and one Nb, it has 6 Se at 2.56 Å, where Mo had 6 Se at 2.51 Å. At a charge of −1, it has 6 Se at 2.56 Å, where Mo had 6 Se at 2.51 Å.", "The defect's own relaxation in HSE06 gained 0.00 eV at +1, 0.00 eV at 0 and 0.00 eV at −1. At a charge of 0 a carrier has a wide orbital, which in so small a cell gains up to 0.12 eV too much by exchange with itself, so it may be bound that much less.", "The following capture's numbers are only for information, and aren't settled, since its level isn't. At a charge of 0 the defect can capture an electron from the conduction-band bottom, which frees 1.21 eV. The atoms then move, by 0.5 amu^½ Å in mass-weighted distance, and give 0.01 eV to phonons, so the emission peaks at 1.20 eV. They relax too little within the cell for the phonons' energy to be told from noise, but by a classical estimate the band is 0.05 eV wide at half its height at 300 K. The two states' parabolas cross 36.0 eV up, which is the classical barrier to capture without light. Any error in HSE06's gap passes into these energies.", "The remaining notes are on the crystal's structure and ground state.", "At its size, the gap in r²SCAN+rVV10 is typically 20 to 40% too narrow, by our tests, and can be under half the real one."]}, "run_times": {"this_property": ["Our DFT code, r²SCAN single point, 2 runs (6 atoms): 9 s (98 k-points) and 13 s (363 k-points) on 4 vCPUs (Intel Xeon).", "Our DFT code, r²SCAN single point with band energies, 3 runs (6 atoms): from 6 s (243 k-points, bands at 4 k-points) to 12 s (98 k-points, bands at 18 k-points) on 4 vCPUs, summing to 26 s.", "Our DFT code, HSE06 single point with band energies (6 atoms, 128 k-points, bands at 3 k-points): 28 s on 16 vCPUs (AMD EPYC).", "Our DFT code, r²SCAN DFPT Γ-point phonons, permittivity and Born charges with their ground state (6 atoms, 300 k-points, 300-point k-mesh for the density and further k-points of its own for the field's response): 25 s on 16 vCPUs (AMD EPYC).", "pydefect, finite-size charge corrections, 15 runs: 2 to 3 s each on 4 vCPUs (AMD EPYC), summing to 36 s.", "Its runs, timed or not, include those on the perfect crystal, and the semilocal search for the defect's structures."]}}